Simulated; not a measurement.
{"formula": "KScO2", "space_group": "R-3m", "property": "relaxed structure and formation energy", "method": {"name": "r²SCAN", "program": "dft", "known_error": "On oxides and halides in our tests, it missed measured formation enthalpies by 0.07 eV per atom and volumes by 1% on average. Its competing phases and elements may have used one too. Put on one zero, their energies agreed within 0.13 meV per atom in nine of ten, but about one magnetic run in fifty ended in another state."}, "notes": ["A learned potential took the relaxation's first steps, and DFT finished it. No distortion of lower symmetry was looked for, except any that an order of spins or orbitals brings, so the crystal may be unstable against one.", "The hull is built from a list of measured and predicted phases of these elements, in the same method. Most of those were relaxed by a learned potential and then loosely by DFT, which in a few left the potential's cell as it was.", "In our tests the cohesive energies of 22 transition metals missed by 0.4 eV per atom on average, and a compound carries its elements' errors in proportion.", "The formation energy is relative to bcc K, hcp Sc (ferromagnetic in r²SCAN, unlike the real metal; the moments lower that metal by about 40 meV per Sc atom) and O₂ molecules.", "The gap in r²SCAN is typically 20 to 30% too narrow, by our tests."], "values": {"formation_energy_eV_per_atom": -3.025, "energy_above_hull_meV_per_atom": 0, "cohesive_energy_eV_per_atom": 5.66, "band_gap_eV": 4.18, "gap_is_direct": false, "least_direct_gap_eV": 4.66, "density_g_per_cm3": 3.53, "volume_Å3_per_atom": 13.65, "magnetic_order": "none", "dimensions_of_bonding": 3, "is_polar": false, "nearest_neighbours_Å": {"Sc–O": 2.15, "K–O": 2.7}, "neighbours": {"K": "6 O at 2.70 Å", "Sc": "6 O at 2.15 Å [ScO₆ octahedron, angles 83 to 97°]", "O": "3 Sc at 2.15 Å and 3 K at 2.70 Å"}, "shortest_distances_of_other_pairs_Å": {"K–K": 3.21, "Sc–Sc": 3.21, "K–Sc": 3.57}, "lowest_mixture_of_other_formulas": [{"formula": "K14Sc4O13", "space_group": "P2_1/c", "share_of_atoms": 0.554, "formation_energy_eV_per_atom": -2.158, "structure_is_by_analogy": true}, {"formula": "Sc2O3", "space_group": "Ia-3", "share_of_atoms": 0.446, "formation_energy_eV_per_atom": -3.857, "structure_is_from": "the Materials Project"}], "energy_above_that_mixture_meV_per_atom": -108}, "measured": ["Measured: density 3.46 g/cm³ (α-NaFeO2 type, powder)."], "structure": {"cell": {"a": 3.213, "c": 18.314}, "sites": [["K", "3a", 0, 0, 0], ["Sc", "3b", 0, 0, 0.5], ["O", "6c", 0, 0, 0.226]], "relaxed_in": "r²SCAN", "before_relaxation": {"source": "a calculated one from the Materials Project", "space_group": "R-3m", "cell": {"a": 3.221, "c": 18.323}, "sites": [["K", "3a", 0, 0, 0], ["Sc", "3b", 0, 0, 0.5], ["O", "6c", 0, 0, 0.2262]]}}, "notes_on_the_results": {"notes": ["Through its 6 O, Sc shares edges with 6 Sc. That count leaves out K.", "Another structure of this formula, one built by analogy with a form of RbScO₂, in space group P6_3/mmc, is level with the crystal, and has nearly the same volume.", "The relaxed crystal is itself among the listed phases, one from the Materials Project, and the Materials Project or the COD lists a sample in its space group.", "No moments survive from a start with parallel spins.", "The band gap is indirect, from Γ to the zone-boundary point k = (0, 0.5, 1). The least direct gap lies at the zone-boundary point k = (0, 0.5, 1). Here k is in the reciprocal axes of the conventional cell."]}, "run_times": {"relaxation_and_ground_state": ["r²SCAN single point, 2 runs (4 atoms): 5 s (196 k-points, spin-polarised) and 8 s (722 k-points) on 4 vCPUs (AMD EPYC).", "r²SCAN relaxation (4 atoms, 196 k-points, 6 steps): 7 s on 4 vCPUs (AMD EPYC).", "r²SCAN single point with band energies, 4 runs (4 atoms, 196 k-points): from 6 s (bands at 6 k-points) to 9 s (bands at 151 k-points) on 4 vCPUs (AMD EPYC), summing to 29 s.", "Together these used 3.3 vCPU-minutes."]}}